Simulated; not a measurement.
{"series": "Wet etching of Si(NHSiH₃)(OSiH₃)(OH)–OSiH₃, with 3 further water molecules", "what_changes": "the etchant", "about": "These values are gathered from the members' own records, and the series may have further members that aren't given here. A pair of members is compared in the methods that have both. The methods disagree on it if two put it in opposite orders, each by more than any stated margin, and it's otherwise too close to tell if one is within that margin. Signs are counted likewise. A percentage is null where the mean size is within the margin. Agreement between methods doesn't show that they're right.", "quantities": [{"quantity": "the free-energy barrier at 25 °C, in kJ/mol, as the largest rise from the separate reactants, their complex or an intermediate", "methods_and_checks": ["Each cluster is a free molecule, whose name gives the bond that breaks after a dash, or as atoms 1 and 2 of its SMILES, and one step's rate isn't a film's etch rate. The functionals' values are def2-TZVPD single points by PySCF 2.15.1, in SMD water unless another continuum is named, on B3LYP-D4's structures, which a learned potential proposed, and with B3LYP-D4's vibrations. Any CCSD(T) is Psi4 1.11's DLPNO, with MP2's correction to the basis limit and ωB97M-V's solvation. The separate reactants are the cluster alone, and the etchant with its waters, each at 1 mol/L but for water, which is pure. Every method's barrier is along the path whose top is the lowest found by ωB97M-V, though it may start from a minimum beside that path, and every method's highest free energy is on that same path, which needn't be the lowest by the other methods. These calculations missed their check against measurements. ωB97M-V's barriers are 13 kJ/mol (17%) off on average for molecules in water, and order 49 of 53 clearly different pairs rightly, but its differences are about as far off as the measured ones are large. Against films' etch rates it's 27 kJ/mol (30%) off for Si, Ge and their compounds, and 44 (54%) too low for metals' oxides. It orders only 24 of 35 clear pairs of films rightly, and wrongly makes nitride faster than silica in dilute HF, and Ge slower than Si in H₂O₂.", {"for": ["OH⁻", "H₃O⁺ (hydrolysis)", "water, helped by H₃PO₄"], "about": "Water's own path also runs in such a bath, so a barrier above water's doesn't mean that this etchant slows the step."}], "members": [{"member": "water", "note": "Associative.", "ωB97M-V": 82.7, "PBE0-D3(BJ)": 76.3, "r²SCAN-D4": 69.0, "LC-ωPBE-D3(BJ)": 81.0, "ωB97M-V in C-PCM": 91.6}, {"member": "OH⁻", "note": "Associative.", "ωB97M-V": 45.3, "PBE0-D3(BJ)": 52.6, "r²SCAN-D4": 46.2, "LC-ωPBE-D3(BJ)": 49.9, "ωB97M-V in C-PCM": 43.7}, {"member": "H₃O⁺ (hydrolysis)", "note": "Associative.", "ωB97M-V": 55.3, "PBE0-D3(BJ)": 62.3, "r²SCAN-D4": 59.8, "LC-ωPBE-D3(BJ)": 60.8, "ωB97M-V in C-PCM": 51.9}, {"member": "HF", "note": "Associative. Its record lists a doubt.", "ωB97M-V": 55.3, "PBE0-D3(BJ)": 57.3, "r²SCAN-D4": 50.3, "LC-ωPBE-D3(BJ)": 56.9, "ωB97M-V in C-PCM": 65.3}, {"member": "F⁻", "note": "Associative.", "ωB97M-V": 66.7, "PBE0-D3(BJ)": 70.3, "r²SCAN-D4": 57.5, "LC-ωPBE-D3(BJ)": 78.1, "ωB97M-V in C-PCM": 62.4}, {"member": "HF₂⁻", "note": "Associative. Its record lists a doubt.", "ωB97M-V": 51.3, "PBE0-D3(BJ)": 56.5, "r²SCAN-D4": 45.0, "LC-ωPBE-D3(BJ)": 60.2, "ωB97M-V in C-PCM": 53.9}, {"member": "H₃PO₄", "note": "Associative.", "ωB97M-V": 65.9, "PBE0-D3(BJ)": 64.4, "r²SCAN-D4": 62.3, "LC-ωPBE-D3(BJ)": 69.7, "ωB97M-V in C-PCM": 68.7}, {"member": "water, helped by H₃PO₄", "note": "Associative.", "ωB97M-V": 79.0, "PBE0-D3(BJ)": 80.2, "r²SCAN-D4": 77.1, "LC-ωPBE-D3(BJ)": 79.5, "ωB97M-V in C-PCM": 96.9}], "agreement": {"margin": 4.0, "all methods": {"on_each_member's_sign": {"agree": 8, "disagree": 0}, "on_each_pair's_order": {"agree": 16, "disagree": 2, "too_close_to_tell": 10}}, "PBE0-D3(BJ) against ωB97M-V": {"on_each_member's_sign": {"agree": 8, "disagree": 0}, "on_each_pair's_order": {"agree": 21, "disagree": 0, "too_close_to_tell": 7}, "mean_difference": 2.3, "mean_absolute_difference_as_percent_of_the_mean_size": 6.8, "mean_absolute_difference_in_changes_between_members_as_percent_of_their_mean_size": 34.1}, "r²SCAN-D4 against ωB97M-V": {"on_each_member's_sign": {"agree": 8, "disagree": 0}, "on_each_pair's_order": {"agree": 20, "disagree": 0, "too_close_to_tell": 8}, "mean_difference": -4.29, "mean_absolute_difference_as_percent_of_the_mean_size": 9.0, "mean_absolute_difference_in_changes_between_members_as_percent_of_their_mean_size": 43.2}, "LC-ωPBE-D3(BJ) against ωB97M-V": {"on_each_member's_sign": {"agree": 8, "disagree": 0}, "on_each_pair's_order": {"agree": 21, "disagree": 0, "too_close_to_tell": 7}, "mean_difference": 4.32, "mean_absolute_difference_as_percent_of_the_mean_size": 7.6, "mean_absolute_difference_in_changes_between_members_as_percent_of_their_mean_size": 32.8}, "ωB97M-V in C-PCM against ωB97M-V": {"on_each_member's_sign": {"agree": 8, "disagree": 0}, "on_each_pair's_order": {"agree": 21, "disagree": 0, "too_close_to_tell": 7}, "mean_difference": 4.11, "mean_absolute_difference_as_percent_of_the_mean_size": 10.3, "mean_absolute_difference_in_changes_between_members_as_percent_of_their_mean_size": 57.1}}}, {"quantity": "the path's highest free energy above the separate reactants at 25 °C, in kJ/mol", "methods_and_checks": ["Each cluster is a free molecule, whose name gives the bond that breaks after a dash, or as atoms 1 and 2 of its SMILES, and one step's rate isn't a film's etch rate. The functionals' values are def2-TZVPD single points by PySCF 2.15.1, in SMD water unless another continuum is named, on B3LYP-D4's structures, which a learned potential proposed, and with B3LYP-D4's vibrations. Any CCSD(T) is Psi4 1.11's DLPNO, with MP2's correction to the basis limit and ωB97M-V's solvation. The separate reactants are the cluster alone, and the etchant with its waters, each at 1 mol/L but for water, which is pure. Every method's barrier is along the path whose top is the lowest found by ωB97M-V, though it may start from a minimum beside that path, and every method's highest free energy is on that same path, which needn't be the lowest by the other methods. These calculations missed their check against measurements. ωB97M-V's barriers are 13 kJ/mol (17%) off on average for molecules in water, and order 49 of 53 clearly different pairs rightly, but its differences are about as far off as the measured ones are large. Against films' etch rates it's 27 kJ/mol (30%) off for Si, Ge and their compounds, and 44 (54%) too low for metals' oxides. It orders only 24 of 35 clear pairs of films rightly, and wrongly makes nitride faster than silica in dilute HF, and Ge slower than Si in H₂O₂.", {"for": ["OH⁻", "H₃O⁺ (hydrolysis)", "water, helped by H₃PO₄"], "about": "Water's own path also runs in such a bath, so a barrier above water's doesn't mean that this etchant slows the step."}], "members": [{"member": "water", "ωB97M-V": 82.7, "PBE0-D3(BJ)": 76.3, "r²SCAN-D4": 69.0, "LC-ωPBE-D3(BJ)": 81.0, "ωB97M-V in C-PCM": 91.6}, {"member": "OH⁻", "ωB97M-V": 35.3, "PBE0-D3(BJ)": 42.7, "r²SCAN-D4": 32.7, "LC-ωPBE-D3(BJ)": 44.4, "ωB97M-V in C-PCM": 33.6}, {"member": "H₃O⁺ (hydrolysis)", "ωB97M-V": 55.3, "PBE0-D3(BJ)": 62.3, "r²SCAN-D4": 59.8, "LC-ωPBE-D3(BJ)": 60.8, "ωB97M-V in C-PCM": 51.9}, {"member": "HF", "ωB97M-V": 55.3, "PBE0-D3(BJ)": 57.3, "r²SCAN-D4": 50.3, "LC-ωPBE-D3(BJ)": 56.9, "ωB97M-V in C-PCM": 65.3}, {"member": "F⁻", "ωB97M-V": 66.7, "PBE0-D3(BJ)": 70.3, "r²SCAN-D4": 57.5, "LC-ωPBE-D3(BJ)": 78.1, "ωB97M-V in C-PCM": 62.4}, {"member": "HF₂⁻", "ωB97M-V": 51.3, "PBE0-D3(BJ)": 56.5, "r²SCAN-D4": 45.0, "LC-ωPBE-D3(BJ)": 60.2, "ωB97M-V in C-PCM": 53.9}, {"member": "H₃PO₄", "ωB97M-V": 65.9, "PBE0-D3(BJ)": 64.4, "r²SCAN-D4": 61.9, "LC-ωPBE-D3(BJ)": 65.2, "ωB97M-V in C-PCM": 68.7}, {"member": "water, helped by H₃PO₄", "ωB97M-V": 79.0, "PBE0-D3(BJ)": 80.2, "r²SCAN-D4": 77.1, "LC-ωPBE-D3(BJ)": 77.2, "ωB97M-V in C-PCM": 96.9}], "agreement": {"margin": 4.0, "all methods": {"on_each_member's_sign": {"agree": 8, "disagree": 0}, "on_each_pair's_order": {"agree": 17, "disagree": 2, "too_close_to_tell": 9}}, "PBE0-D3(BJ) against ωB97M-V": {"on_each_member's_sign": {"agree": 8, "disagree": 0}, "on_each_pair's_order": {"agree": 22, "disagree": 0, "too_close_to_tell": 6}, "mean_difference": 2.31, "mean_absolute_difference_as_percent_of_the_mean_size": 7.0, "mean_absolute_difference_in_changes_between_members_as_percent_of_their_mean_size": 29.6}, "r²SCAN-D4 against ωB97M-V": {"on_each_member's_sign": {"agree": 8, "disagree": 0}, "on_each_pair's_order": {"agree": 21, "disagree": 0, "too_close_to_tell": 7}, "mean_difference": -4.78, "mean_absolute_difference_as_percent_of_the_mean_size": 9.6, "mean_absolute_difference_in_changes_between_members_as_percent_of_their_mean_size": 34.2}, "LC-ωPBE-D3(BJ) against ωB97M-V": {"on_each_member's_sign": {"agree": 8, "disagree": 0}, "on_each_pair's_order": {"agree": 21, "disagree": 0, "too_close_to_tell": 7}, "mean_difference": 4.04, "mean_absolute_difference_as_percent_of_the_mean_size": 8.3, "mean_absolute_difference_in_changes_between_members_as_percent_of_their_mean_size": 34.8}, "ωB97M-V in C-PCM against ωB97M-V": {"on_each_member's_sign": {"agree": 8, "disagree": 0}, "on_each_pair's_order": {"agree": 21, "disagree": 0, "too_close_to_tell": 7}, "mean_difference": 4.1, "mean_absolute_difference_as_percent_of_the_mean_size": 10.5, "mean_absolute_difference_in_changes_between_members_as_percent_of_their_mean_size": 49.4}}}, {"quantity": "the free energy of the whole reaction with the neutral reagent, between separate molecules with no explicit water at 25 °C, in kJ/mol", "methods_and_checks": ["Each cluster is a free molecule, whose name gives the bond that breaks after a dash, or as atoms 1 and 2 of its SMILES, and one step's rate isn't a film's etch rate. The functionals' values are def2-TZVPD single points by PySCF 2.15.1, in SMD water unless another continuum is named, on B3LYP-D4's structures, which a learned potential proposed, and with B3LYP-D4's vibrations. Any CCSD(T) is Psi4 1.11's DLPNO, with MP2's correction to the basis limit and ωB97M-V's solvation. The separate reactants are the cluster alone, and the etchant with its waters, each at 1 mol/L but for water, which is pure.", "Against eight measured equilibria, ωB97M-V's net reactions are 28 kJ/mol (109%) too favourable for the four in which HF replaces a borate's OH, and 6 (47%) off on average for the rest.", {"for": ["HF"], "about": "Against the NBS tables (Wagman et al., J. Phys. Chem. Ref. Data 11, Suppl. 2, 1982), ωB97M-V in SMD hydrates a lone HF 14 kJ/mol (43%) too weakly, and a water 4 kJ/mol (16%) too strongly, which by itself makes the side with HF too high."}], "members": [{"member": "water", "ωB97M-V": 4.2, "PBE0-D3(BJ)": 5.5, "r²SCAN-D4": 3.1, "LC-ωPBE-D3(BJ)": 7.7, "CCSD(T)": 6.0, "ωB97M-V in C-PCM": 4.1}, {"member": "HF", "ωB97M-V": -29.4, "PBE0-D3(BJ)": -26.6, "r²SCAN-D4": -32.4, "LC-ωPBE-D3(BJ)": -24.4, "CCSD(T)": -28.7, "ωB97M-V in C-PCM": -26.9}, {"member": "H₃PO₄", "ωB97M-V": 7.5, "PBE0-D3(BJ)": 8.6, "r²SCAN-D4": 9.8, "LC-ωPBE-D3(BJ)": 6.2, "CCSD(T)": 10.0, "ωB97M-V in C-PCM": 12.6}], "agreement": {"margin": 4.0, "all methods": {"on_each_member's_sign": {"agree": 2, "disagree": 0, "too_close_to_tell": 1}, "on_each_pair's_order": {"agree": 2, "disagree": 0, "too_close_to_tell": 1}}, "PBE0-D3(BJ) against ωB97M-V": {"on_each_member's_sign": {"agree": 3, "disagree": 0}, "on_each_pair's_order": {"agree": 2, "disagree": 0, "too_close_to_tell": 1}, "mean_difference": 1.73, "mean_absolute_difference_as_percent_of_the_mean_size": 12.7, "mean_absolute_difference_in_changes_between_members_as_percent_of_their_mean_size": 4.6}, "r²SCAN-D4 against ωB97M-V": {"on_each_member's_sign": {"agree": 2, "disagree": 0, "too_close_to_tell": 1}, "on_each_pair's_order": {"agree": 2, "disagree": 0, "too_close_to_tell": 1}, "mean_difference": -0.6, "mean_absolute_difference_as_percent_of_the_mean_size": 15.6, "mean_absolute_difference_in_changes_between_members_as_percent_of_their_mean_size": 14.4}, "LC-ωPBE-D3(BJ) against ωB97M-V": {"on_each_member's_sign": {"agree": 3, "disagree": 0}, "on_each_pair's_order": {"agree": 2, "disagree": 0, "too_close_to_tell": 1}, "mean_difference": 2.4, "mean_absolute_difference_as_percent_of_the_mean_size": 23.8, "mean_absolute_difference_in_changes_between_members_as_percent_of_their_mean_size": 17.1}, "CCSD(T) against ωB97M-V": {"on_each_member's_sign": {"agree": 3, "disagree": 0}, "on_each_pair's_order": {"agree": 2, "disagree": 0, "too_close_to_tell": 1}, "mean_difference": 1.67, "mean_absolute_difference_as_percent_of_the_mean_size": 12.2, "mean_absolute_difference_in_changes_between_members_as_percent_of_their_mean_size": 4.9}, "ωB97M-V in C-PCM against ωB97M-V": {"on_each_member's_sign": {"agree": 3, "disagree": 0}, "on_each_pair's_order": {"agree": 2, "disagree": 0, "too_close_to_tell": 1}, "mean_difference": 2.5, "mean_absolute_difference_as_percent_of_the_mean_size": 18.7, "mean_absolute_difference_in_changes_between_members_as_percent_of_their_mean_size": 14.1}}}]}